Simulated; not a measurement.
{"formula": "MgMn2(PO4)2F2", "space_group": "P-1", "property": "band gap and magnetic moments under pressure", "method": {"name": "r²SCAN+U (U = 1.7 eV on Mn), from cells of slightly less and more volume with the shape and atoms relaxed, at 0 K", "program": "dft", "known_error": "In our tests of r²SCAN on nine mostly stiff crystals without moments, the gap's dE/d ln V was on average 1.0 eV from the measured one and its dE/dP 7 meV per GPa, though a soft crystal's error per GPa can be many times that, and those tests say nothing of a magnet's slopes."}, "notes": ["The remaining notes are on the crystal's structure and ground state.", "In our tests on oxides, the gap in r²SCAN with a U missed measured ones by 0.5 eV on average, and was about as often too wide as too narrow.", "r²SCAN+U can choose the wrong magnetic order, or give one to a crystal that really has none."], "caution": "Some of these results are doubtful; see the notes after them.", "values": {"gap_slope_with_pressure_meV_per_GPa": null, "gap_slope_with_log_volume_eV": null, "least_direct_gap_slope_with_log_volume_eV": null, "log_moment_slope_with_log_volume": 0.16, "hydrostatic_bulk_modulus_GPa": 89.2}, "structure": {"cell": {"a": 5.084, "b": 5.345, "c": 7.204, "alpha": 109.44, "beta": 106.89, "gamma": 91.3}, "sites": [["Mg", "1a", 0, 0, 0], ["Mn", "1c", 0, 0.5, 0], ["Mn", "1f", 0.5, 0, 0.5], ["P", "2i", 0.3951, 0.5924, 0.745], ["O", "2i", 0.1919, 0.6776, 0.8738], ["O", "2i", 0.3037, 0.317, 0.0982], ["O", "2i", 0.341, 0.2888, 0.6483], ["O", "2i", 0.3483, 0.7459, 0.5985], ["F", "2i", 0.134, 0.8858, 0.2357]], "relaxed_in": "r²SCAN+U (U = 1.7 eV on Mn)", "starting_structure": "a calculated one from the Materials Project"}, "ground_state": {"method": "r²SCAN+U", "program": "dft", "energy_above_hull_meV_per_atom": 55, "band_gap_eV": 1.74, "magnetic_order": "antiferromagnetic"}, "notes_on_the_results": {"notes": ["With 2% less and more volume (steps of 0.02 in ln V), and the shape and atoms relaxed, in the same magnetic order, the pressure changes by +1.86 and −1.71 GPa, which is a bulk modulus of 89.2 GPa. Each 1% of volume changes a by 0.27%, b by 0.21% and c by 0.39%, and the angles too.", "The r²SCAN+U gap changes by −8 meV when squeezed and by −44 meV when stretched. Those make no single slope. The squeezed side alone gives a dE/d ln V of 0.39 eV and the stretched side −2.18, and neither counts as a result.", "The least direct gap changes by +1 meV when squeezed and by −45 meV when stretched. Those make no single slope. The squeezed side alone gives a dE/d ln V of −0.03 eV and the stretched side −2.27, and neither counts as a result.", "The integral of the spin density's size, which is 0.56 μB per atom, changes by −0.32% when squeezed and by +0.34% when stretched, so d ln m/d ln V is 0.16."]}, "run_times": {"this_property": ["r²SCAN+U relaxation in a fixed cell, 9 runs (30 atoms, 120 k-points, spin-polarised): from 55 s (4 steps) to 1.7 min (6 steps) on 16 vCPUs (AMD EPYC), summing to 12 min.", "r²SCAN+U single point with band energies, 3 runs (30 atoms, 120 k-points, bands at 38 k-points, spin-polarised): 34 to 48 s each on 16 vCPUs (AMD EPYC), summing to 2.0 min.", "Together these used 3.7 vCPU-hours."]}}